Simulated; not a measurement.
{"formula": "NaLiNb2O4", "space_group": "P-3m1", "property": "lattice thermal conductivity", "of": {"temperature_K": 300}, "method": {"name": "the phonons' Boltzmann equation with three-phonon, four-phonon and isotope scattering, and wave-like tunnelling between branches, on forces from r²SCAN", "program": "The DFT code, phono3py 4.13 and FourPhonon 1.3, with our own scripts for the force constants", "known_error": "In our test of r²SCAN near 300 K on 44 crystals that are bonded in three dimensions, it lay typically 13% above single crystals' measured values and 50% above polycrystals', and one in ten was off by a factor of 2."}, "notes": ["Na and Li are ordered here on sites with like surroundings, over which a real sample may mix them at random. The conductivity is the ordered model's. Scattering by disorder is left out, so the disordered alloy's may be several times lower, above all where it mixes unlike masses.", "The conductivity is a mean over directions, for the perfect lattice as it is at 0 K, whether or not that survives to this temperature.", "The force constants were fitted to the forces in 108 randomly displaced supercells, with Born charges found by perturbation theory with r²SCAN.", "The strongest bonds set the cubic forces' share, which says little of a loosely held atom.", "The carriers' medians are weighted by the heat that each mode carries, and that of the free path needn't be the product of the other two. These medians follow whichever modes still carry the heat, so more scattering can raise them.", "The carriers' speed along a direction is only its part that way, and the figures that name no direction are of the mean.", "Branches are counted from the lowest at each wavevector.", "The phonons' mesh has 1,445 wavevectors, and a listed mode's share of the heat is that of all its equivalent wavevectors together. The modes nearest Γ also stand for the longer waves that the mesh misses, so their shares, and those of the lowest frequencies, depend on the mesh.", "Tunnelling between branches is in the conductivity, and is left out of the shares of the heat and of the medians.", "The grains' walls are taken to scatter every phonon. The values by axis within one grain include tunnelling.", "An element's sites are numbered in the order in which the structure lists them.", "Wavevectors q are in the reciprocal axes of the conventional cell.", "The remaining notes are on the crystal's structure and ground state.", "The gap in r²SCAN is typically 20 to 30% too narrow, by our tests."], "values": {"conductivity_W_per_m_K": 20, "conductivity_by_axis_W_per_m_K": {"a": 27, "b": 27, "c": 5.0}, "isotopically_pure_conductivity_W_per_m_K": 20, "conductivity_in_100_nm_grains_W_per_m_K": 14, "conductivity_by_axis_within_one_100_nm_grain_W_per_m_K": {"a": 20, "b": 20, "c": 3.0}, "frequency_below_which_heat_is_carried_in_100_nm_grains_cm-1": {"50%": 179, "90%": 297}, "percent_of_heat_by_the_lowest_three_branches_in_100_nm_grains": 43, "lattice_thermal_diffusivity_mm2_per_s": 6.4, "isochoric_heat_capacity_MJ_per_m3_K": 3.08, "heat_carriers": {"median_free_path_nm": 25, "median_speed_km_per_s": 4.2, "median_lifetime_ps": 5.8, "percent_of_heat_capacity_that_carries_half_the_heat": 3.8}, "heat_carriers_along_the_best_direction": {"median_speed_km_per_s": 3.5, "median_lifetime_ps": 5.4, "percent_of_heat_capacity_that_carries_half_the_heat": 2.7}, "heat_carriers_along_the_worst_direction": {"median_speed_km_per_s": 3.3, "median_lifetime_ps": 15, "percent_of_heat_capacity_that_carries_half_the_heat": 0.22}, "frequency_below_which_heat_is_carried_cm-1": {"50%": 169, "90%": 283}, "percent_of_heat_by_frequency_cm-1": {"0 to 50": 7, "50 to 100": 17, "100 to 150": 20, "150 to 200": 23, "200 to 250": 17, "250 to 300": 9, "300 to 350": 4, "over 350": 3}, "percent_of_heat_by_branch": {"1": 10, "2": 21, "3": 17, "4": 15, "5": 13, "6": 7, "7 to 24": 17}, "modes_that_carry_the_most_heat": [{"branch": 3, "at": "q = (1/17, 0, 0)", "equivalent_wavevectors": 6, "frequency_cm-1": 66, "speed_km_per_s": 8.5, "lifetime_ps": 32, "percent_of_heat": 4.8}, {"branch": 2, "at": "q = (1/17, 0, 0)", "equivalent_wavevectors": 6, "frequency_cm-1": 40, "speed_km_per_s": 5.2, "lifetime_ps": 37, "percent_of_heat": 2.1}, {"branch": 3, "at": "q = (1/17, 0, 1/5)", "equivalent_wavevectors": 6, "frequency_cm-1": 75, "speed_km_per_s": 8.0, "lifetime_ps": 14, "percent_of_heat": 1.5}, {"branch": 5, "at": "q = (2/17, 1/17, 1/5)", "equivalent_wavevectors": 12, "frequency_cm-1": 172, "speed_km_per_s": 7.3, "lifetime_ps": 8.9, "percent_of_heat": 1.1}, {"branch": 3, "at": "q = (0, 1/17, 1/5)", "equivalent_wavevectors": 6, "frequency_cm-1": 68, "speed_km_per_s": 7.6, "lifetime_ps": 11, "percent_of_heat": 1.1}, {"branch": 5, "at": "q = (2/17, 1/17, 0)", "equivalent_wavevectors": 12, "frequency_cm-1": 169, "speed_km_per_s": 7.4, "lifetime_ps": 8.4, "percent_of_heat": 1.1}, {"branch": 4, "at": "q = (1/17, 1/17, 1/5)", "equivalent_wavevectors": 12, "frequency_cm-1": 115, "speed_km_per_s": 7.0, "lifetime_ps": 7.5, "percent_of_heat": 1.0}, {"branch": 4, "at": "q = (1/17, 1/17, 0)", "equivalent_wavevectors": 6, "frequency_cm-1": 112, "speed_km_per_s": 7.9, "lifetime_ps": 11, "percent_of_heat": 1.0}], "heat_capacity_weighted_anharmonic_linewidth_percent_of_frequency": 1.4, "cubic_forces_at_classical_thermal_displacements_percent_of_harmonic": 12, "four_phonon_percent_of_heat_carrying_phonons_scattering": 12, "tunnelling_percent_of_conductivity": 1}, "structure": {"cell": {"a": 2.93, "c": 10.978}, "sites": [["Na", "1a", 0, 0, 0], ["Li", "1b", 0, 0, 0.5], ["Nb", "2d", "1/3", "2/3", 0.2631], ["O", "2d", "1/3", "2/3", 0.6171], ["O", "2d", "1/3", "2/3", 0.8563]], "relaxed_in": "r²SCAN", "starting_structure": "a calculated one from the Open Quantum Materials Database"}, "ground_state": {"method": "r²SCAN", "program": "dft", "energy_above_hull_meV_per_atom": 3, "magnetic_order": "none"}, "notes_on_the_results": {"notes": ["The conductivity would be 18% higher without four-phonon scattering, and 3% lower in the relaxation-time approximation.", "Our own correction for the longest sound waves, which phono3py's mesh samples poorly, gives 6% of the conductivity.", "By the fitted force constants, the lowest optical mode at Γ is 75 cm⁻¹, moving the atoms mostly perpendicular to c, with 78% of its kinetic energy on Nb and 22% on O (12% on O1 and 10% on O2); and the lowest mode of the waves that double the cell, at A, is 46 cm⁻¹, moving the atoms mostly perpendicular to c, with 68% of its kinetic energy on Nb and 22% on O (12% on O2). A mode can be low because its atoms are heavy, so these shares needn't show which atom is held most loosely.", "A separate calculation of its harmonic spectrum, by frozen waves, found no imaginary mode at its own wavevectors."]}, "run_times": {"this_property": ["Drawing of randomly displaced supercells: 1 s on 4 vCPUs (Intel Xeon).", "r²SCAN single point, 56 runs: from 7 s to 21 s (both of those: 40 atoms, 24 k-points) on 16 vCPUs (Intel Xeon), summing to 11 min.", "r²SCAN single point, 56 runs: from 7 s (24 atoms, 32 k-points) to 32 s (32 atoms, 24 k-points) on 4 vCPUs, summing to 20 min.", "r²SCAN DFPT permittivity and Born charges with their ground state (8 atoms, 225 k-points, further k-points of its own for the field's response): 9 s on 16 vCPUs (Intel Xeon).", "phono3py and FourPhonon, phonon Boltzmann transport with three-phonon scattering and randomly sampled four-phonon processes, after a fit of force constants to given forces (8 atoms, 1,445 three-phonon q-points): 5.7 min on 16 vCPUs (Intel Xeon).", "Together these used 5.8 vCPU-hours."]}}